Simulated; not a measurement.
{"formula": "Ni9GaSi2", "space_group": "P4/mmm", "property": "orbital make-up of the electronic states", "method": {"name": "r²SCAN, with Löwdin's projections of the states", "program": "our DFT code", "known_error": "In our tests on 61 crystals, our DFT code and VASP agreed within 0.05 eV on a centre and 1 point on a share nine times in ten, but another choice of orbitals often changes a share by 10 to 60% of itself, and typically moves a centre by 0.1 eV, or by 0.3 for an early metal's d and 0.7 for a metal's p."}, "notes": ["Our DFT code projects the states on free atoms' orbitals, made orthogonal by Löwdin's method, and our own script averages over energy, so counts and shares are approximate.", "A shell's centre is the mean energy of the middle 80% of its filled states, over all its element's atoms, and its marks are the means around their 10% and 90% points. Its count includes its share of the bonds, so a formally empty shell has one too.", "Energies are from the Fermi level, and states are counted down to −12 eV, or −17 for Ga 4s, Ga 4p and Si 3p. A shell may have gaps between its marks, so its centre is a mean and needn't be a level. Weight in a distant band can pull a mark far out, and the centre too.", "Densities of states are of both spins, and are converged to about 5%, except beside narrow peaks and in dips. Those at the Fermi level are averaged over about 0.1 eV, so beside a steep edge they take in its tail.", "The rest of the states lies in shells that aren't named, such as most elements' outer s, or in no orbital, as between the atoms. Most metals' empty p shells aren't projected on, so their neighbours' counts and shares take in part of that weight."], "caution": "The crystal's structure or ground state is in some doubt; see the notes after the results.", "values": {"filled_shells": {"Ni 3d": {"electrons_per_atom": 8.8, "centre_eV": -2.12, "lower_mark_eV": -4.2, "upper_mark_eV": -0.7}, "Ga 4s": {"electrons_per_atom": 1.3, "centre_eV": -7.36, "lower_mark_eV": -9.8, "upper_mark_eV": -1.9}, "Ga 4p": {"electrons_per_atom": 2.5, "centre_eV": -4.39, "lower_mark_eV": -7.7, "upper_mark_eV": -1.8}, "Si 3p": {"electrons_per_atom": 3.0, "centre_eV": -5.1, "lower_mark_eV": -7.6, "upper_mark_eV": -2.3}}, "states_at_the_fermi_level_per_eV_per_atom": 0.61, "mean_states_per_eV_per_atom_in_ranges_from_the_fermi_level": {"−1.5 to 0 eV": 1.85, "−0.3 to 0 eV": 0.61, "0 to 0.3 eV": 0.46, "0 to 1.5 eV": 0.43}, "shares_at_the_fermi_level_percent": {"Ni 3d": 95, "Si 3p": 2, "Ga 4p": 1, "Ga 4s": 1, "the rest": 2}, "states_at_the_fermi_level_per_eV_per_atom_of_its_element": {"Ni 3d": 0.77, "Ga 4s": 0.038, "Ga 4p": 0.049, "Si 3p": 0.063}}, "structure": {"cell": {"a": 3.49, "c": 10.467}, "sites": [["Ni", "1a", 0, 0, 0], ["Ni", "2e", 0, 0.5, 0.5], ["Ni", "2g", 0, 0, 0.3367], ["Ni", "4i", 0, 0.5, 0.1731], ["Ga", "1c", 0.5, 0.5, 0], ["Si", "2h", 0.5, 0.5, 0.3336]], "relaxed_in": "r²SCAN", "starting_structure": "a calculated one from the Alexandria database"}, "ground_state": {"method": "r²SCAN", "program": "our DFT code", "energy_above_hull_meV_per_atom": 0, "magnetic_order": "ferromagnetic"}, "notes_on_the_results": {"notes": ["Within 1.5 eV of the Fermi level the density of states, per eV and atom and averaged over about 0.1 eV, is highest (3.02) at −1.40 eV. It stays above half of that from −1.73 to −0.63 eV, which reaches beyond those 1.5 eV. Within 1.5 eV of the Fermi level it is lowest (0.28) at +0.40 eV.", "The remaining notes are on the crystal's structure and ground state.", "DFT often gives a metal weak moments that the real one lacks, so this one's may not be real."]}, "run_times": {"this_property": ["Our DFT code, r²SCAN single point with density of states (12 atoms, 400 k-points, 2,527-point k-mesh for the density of states, spin-polarised): 2.0 min on 16 vCPUs (AMD EPYC)."]}}